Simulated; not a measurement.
{"material": "amorphous Si₅₄P₃₀Ti₁₆ oxide", "nominal_atomic_percent": {"O": 68.25, "P": 9.52, "Si": 17.14, "Ti": 5.08}, "how_its_cells_were_made": "The learned potential PET-MAD-S 1.6 cooled 6 melts of about 101 atoms (starting temperature 3700 to 4500 K) at 82 to 98 K/ps, with its pressure corrected to DFT's, to 45% of their starting temperature, and then to 300 K in a few ps. VASP, in r²SCAN+rVV10 without spin, then relaxed each glass's atoms and volume at 0 K. Springs kept the hot anions from pairing. So fast a quench leaves more disorder than a real glass has, and the composition may really crystallise or unmix.", "cell": "Number 3 of 6. One cell's values scatter about the glass's.", "atoms_in_the_cell": {"O": 69, "P": 10, "Si": 17, "Ti": 5}, "structure": {"method": "A learned potential's quench, last relaxed in r²SCAN+rVV10 by our DFT code.", "cubic_cell_side_angstrom": 11.161, "positions_angstrom": {"O": [[9.42, 2.14, 1.31], [7.4, 10.58, 4.13], [1.69, 9.27, 3.66], [11.06, 9.49, 1.74], [9.78, 9.38, 7.06], [1.27, 5.14, 8.41], [3.25, 10.8, 9.59], [7.04, 7.2, 0.7], [4.96, 0.48, 0.15], [5.98, 9.3, 10.64], [9.18, 4.28, 2.61], [4.13, 9.95, 3.34], [2.27, 0.93, 7.13], [3.29, 3.62, 4.2], [0.47, 2.34, 5.89], [2.54, 6.39, 10.5], [5.56, 4.02, 3.19], [9.13, 4.38, 0.11], [6.01, 7.98, 4.53], [6.55, 2.98, 9.75], [5.76, 7.02, 9.56], [0.58, 5.18, 1.67], [3.18, 7.66, 6.13], [1.67, 7.7, 8.32], [8.92, 10.94, 2.3], [7.24, 3.5, 1.24], [4.53, 5.7, 4.68], [7.86, 7.8, 8.05], [6.56, 1.32, 5.67], [1.06, 2.64, 8.38], [8.81, 11.02, 8.73], [4.55, 4.46, 9.14], [6.55, 10.3, 1.8], [7.55, 5.87, 3.98], [7.64, 5.35, 8.83], [2.69, 1.39, 0.19], [7.49, 0.37, 10.87], [9.46, 6.72, 1.22], [11.16, 6.65, 10.16], [10.07, 11.11, 11.01], [11.1, 0.55, 7.68], [10.11, 4.12, 8.3], [4.81, 3.38, 0.3], [5.88, 6.51, 7.01], [7.2, 9.87, 6.57], [3.19, 5.5, 1.84], [1.71, 2.79, 2.19], [4.43, 7.51, 0.69], [8.98, 0.5, 6.1], [4.26, 1.97, 9.48], [11.09, 7.45, 3.4], [1.89, 7.79, 1.5], [4.2, 1.77, 2.37], [1.37, 5.42, 4.26], [1.66, 9.7, 6.63], [2.13, 0.18, 2.46], [7.56, 3.09, 7.31], [9.11, 2.18, 9.69], [8.74, 9.01, 0.59], [9.98, 5.47, 4.82], [4.15, 10.42, 6.67], [8.49, 7.88, 5.4], [0.54, 7.28, 5.95], [0.41, 3.97, 10.4], [5.46, 3.61, 5.63], [8.04, 3.48, 4.82], [6.93, 1.42, 2.67], [8.07, 8.11, 2.79], [2.5, 0.07, 4.88]], "P": [[0.86, 1.68, 7.13], [5.06, 3.34, 9.91], [3.72, 0.78, 10.35], [0.33, 3.97, 8.88], [4.65, 4.19, 4.42], [8.77, 3.45, 1.32], [7.44, 0.01, 2.72], [2.77, 10.78, 6.39], [8.35, 7.69, 1.32], [2.76, 10.41, 3.54]], "Si": [[0.85, 8.44, 2.53], [1.74, 8.04, 6.74], [1.4, 6.51, 9.36], [7.5, 7.46, 4.2], [5.74, 7.74, 10.96], [6.94, 2.89, 5.85], [8.72, 4.75, 4.09], [6.25, 10.68, 0.21], [8.9, 0.68, 10.12], [3.0, 6.77, 0.84], [9.78, 10.2, 1.12], [8.33, 8.69, 6.81], [7.48, 0.02, 5.67], [9.69, 10.97, 7.39], [6.78, 6.61, 8.37], [2.7, 1.6, 1.83], [0.15, 6.39, 4.64]], "Ti": [[4.86, 7.16, 5.69], [8.17, 3.6, 8.91], [10.69, 5.41, 0.29], [1.95, 4.52, 2.78], [5.65, 2.76, 1.85]]}}, "density": {"method": "The volume that VASP's r²SCAN+rVV10 gave after the learned potential's quench.", "known_error": "It was 4% from the measured density (root mean square) in 45 oxide glasses and dense films.", "g_per_cm3": 2.54}, "thermal_conductivity": {"method": "Calculated by the harmonic theory of Allen and Feldman, in r²SCAN+rVV10 without spin, by our plane-wave PAW DFT code. That relaxed the cell's atoms again at its volume, to 0.003 eV/Å, and found its force constants by perturbation theory, at 500 eV and Γ. They were interpolated to 4×4×4 wavevectors, with the long-ranged forces of the Born charges. A mode's diffusivity sums its couplings to the others by the heat flux, and we gave that sum's delta function a Gaussian's standard deviation of 1.5 meV, which is four spacings of the lower half of the modes. The modes have Bose–Einstein statistics, and the structure is frozen at every temperature. Anharmonicity, the long free paths of sound waves, any electrons' heat and a film's interfaces are left out.", "known_error": "It usually reads low, and it failed its check on films. For about 55 bulk oxide glasses at room temperature, it gave a median 0.8 of the measured value, and 0.65 to 1.1 for eight in ten. About a quarter of those were measured as diffusivities, which we multiplied by our own heat capacities. For 19 oxide and nitride films the median was 0.8 too, but that range was 0.5 to 1.6, and it predicted the changes between one laboratory's films no better than assuming none. In–Zn and In–Ga–Zn oxides read 0.45 to 0.75, and no oxide of Hf or Zr could be checked. Other temperatures are nearly unchecked, and the cold values can be much lower still, as Si₃N₄'s was at 100 K.", "at_300_k_w_per_m_k": 0.803, "along_x_y_and_z_at_300_k_w_per_m_k": [0.653, 0.859, 0.896], "by_temperature_w_per_m_k": {"100 K": 0.406, "150 K": 0.558, "200 K": 0.665, "250 K": 0.743, "300 K": 0.803, "400 K": 0.887, "500 K": 0.941, "600 K": 0.977}}, "dielectric_response": {"method": "Perturbation theory in r²SCAN+rVV10 by our DFT code, on a shifted 2×2×2 mesh, with the ions' part from the harmonic modes at Γ. One soft mode can dominate that part in a cell.", "known_error": "These weren't themselves checked against measurements. In 356 oxide cells both constants were a median 2% above those of a method in VASP, whose static constant erred by about 25% against measured oxides. That one was 1.6 to 1.8 times too high for five of nine films with much La or Zr, and only 0.4 to 0.6 of the four highest measured constants, those of Nb₂O₅, SrTa₂O₆, LaLuO₃ and a bismuth borate.", "electronic_dielectric_constant": 2.55, "static_dielectric_constant": 5.48, "mean_born_charges_e": {"O": -1.7, "P": 3.65, "Si": 3.49, "Ti": 4.31}}, "run_times": ["r²SCAN+rVV10 relaxation, perturbation theory with a field and Allen–Feldman sums in our DFT code (101 atoms): 412 s on 16 vCPUs (AMD EPYC)."]}